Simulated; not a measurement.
{"formula": "Ba2IrPdZn6", "space_group": "Fm-3m", "property": "Mössbauer parameters", "of": {"nucleus": "193Ir"}, "method": {"name": "r²SCAN", "program": "dft", "known_error": "In our tests its isomer shifts missed 7 measured ones by 0.12 mm/s on average, of a range of 2.5, but none was in an alloy."}, "notes": ["The parameters are for atoms at rest. They are calculated with harder PAW data than usual. Velocities are for the γ ray of 73 keV.", "The isomer shift is against Ir metal, from the density at the nucleus by a straight line that is fitted to the measured shifts of 7 sites. So few sites make the known error itself unsure, and five of them are complex ions, which we calculated in salts of our own choice.", "The values leave out spin–orbit coupling."], "structure": {"cell": {"a": 9.757}, "sites": [["Ba", "8c", 0.25, 0.25, 0.25], ["Ir", "4a", 0, 0, 0], ["Pd", "4b", 0.5, 0.5, 0.5], ["Zn", "24e", 0.2491, 0, 0]], "relaxed_in": "r²SCAN", "starting_structure": "a calculated one from the Alexandria database"}, "values": {"sites": {"Ir": {"isomer_shift_mm_per_s": 0.5, "quadrupole_splitting_mm_per_s": 0}}}, "ground_state": {"method": "r²SCAN", "program": "dft", "energy_above_hull_meV_per_atom": 26, "magnetic_order": "none"}, "notes_on_the_results": {"notes": ["By Löwdin's projections, Ir's d orbitals hold 8.55 electrons. These counts move charge from anions to cations, so they compare only between sites with like neighbours, and to about 0.03 electron."]}, "run_times": {"this_property": ["r²SCAN single point with electric field gradients (10 atoms, 12×12×12 k-mesh, 800 eV cutoff): 26 s on 16 vCPUs (AMD EPYC).", "r²SCAN single point with electric field gradients (10 atoms, 9×9×9 k-mesh, 800 eV cutoff): 31 s on 4 vCPUs (AMD EPYC).", "r²SCAN single point (10 atoms, 7×7×7 k-mesh): 16 s on 4 vCPUs (AMD EPYC).", "Together these used 10 vCPU-minutes."]}}